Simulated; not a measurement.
{"formula": "LiSr2ScSi2", "space_group": "Ibam", "property": "relaxed structure and formation energy", "method": {"name": "r²SCAN", "program": "dft", "known_error": "On alloys and other crystals with few anions or none in our tests, it missed measured formation enthalpies by 0.05 eV per atom and volumes by 1.5% on average. Its competing phases and elements may have used any of our builds. Put on one zero, their energies agreed within 0.13 meV per atom in nine of ten, but about one magnetic run in fifty ended in another state."}, "notes": ["A learned potential took the relaxation's first steps, and DFT finished it. No distortion of lower symmetry was looked for, except any that an order of spins or orbitals brings, so the crystal may be unstable against one.", "The hull is built from a list of measured and predicted phases of these elements, in the same method. Most of those were relaxed by a learned potential and then loosely by DFT, which in a few left the potential's cell as it was.", "In our tests the cohesive energies of 22 transition metals missed by 0.4 eV per atom on average, and a compound carries its elements' errors in proportion.", "Our list of phases has no other structure of this formula, so none was compared.", "In an intermetallic compound, boride, carbide or silicide of a transition metal, the gap in r²SCAN can be too wide as well as too narrow."], "caution": "Some of these results are doubtful; see the notes after them.", "structure": {"cell": {"a": 6.577, "b": 14.423, "c": 6.604}, "sites": [["Li", "4a", 0, 0, 0.25], ["Sr", "8j", 0.2169, 0.1702, 0], ["Sc", "4b", 0.5, 0, 0.25], ["Si", "8j", 0.237, 0.396, 0]], "relaxed_in": "r²SCAN", "before_relaxation": {"source": "a guess, made by putting other elements into another crystal's structure, and relaxing or resizing it with learned potentials", "space_group": "Ibam", "cell": {"a": 6.59, "b": 14.158, "c": 6.67}, "sites": [["Li", "4a", 0, 0, 0.25], ["Sr", "8j", 0.2158, 0.1702, 0], ["Sc", "4b", 0.5, 0, 0.25], ["Si", "8j", 0.2383, 0.3965, 0]]}}, "values": {"formation_energy_eV_per_atom": -0.567, "energy_above_hull_meV_per_atom": 0, "cohesive_energy_eV_per_atom": 3.66, "band_gap_eV": 0.42, "gap_is_direct": false, "least_direct_gap_eV": 0.84, "density_g_per_cm3": 3.0, "volume_Å3_per_atom": 26.1, "magnetic_order": "none", "dimensions_of_bonding": 3, "is_polar": false, "nearest_neighbours_Å": {"Sc–Si": 2.72, "Li–Si": 2.82, "Sr–Si": 3.26}, "neighbours": {"Li": "4 Si at 2.82 Å, 4 Sr at 3.28 Å, 2 Sc at 3.29 Å and 2 Li at 3.30 Å", "Sr": "6 Si at 3.26 to 3.97 Å, 2 Li at 3.28 Å, 2 Sc at 3.50 Å and 4 Sr (2 at 4.01 and 2 at 4.05 Å)", "Sc": "4 Si at 2.72 Å, 2 Li at 3.29 Å, 2 Sc at 3.30 Å and 4 Sr at 3.50 Å", "Si": "2 Sc at 2.72 Å, 2 Li at 2.82 Å and 5 Sr at 3.26 to 3.55 Å [1 more Sr at 3.97 Å]"}, "lowest_mixture_of_other_formulas": [{"formula": "Sr2Si", "space_group": "Pnma", "share_of_atoms": 0.375, "formation_energy_eV_per_atom": -0.463, "structure_is_from": "the Materials Project"}, {"formula": "Li2SrSi", "space_group": "Pmmn", "share_of_atoms": 0.333, "formation_energy_eV_per_atom": -0.357, "structure_is_by_analogy": true}, {"formula": "Sc5Si3", "space_group": "P6_3/mcm", "share_of_atoms": 0.167, "formation_energy_eV_per_atom": -0.81, "structure_is_from": "the Materials Project"}, {"formula": "ScSi", "space_group": "Cmcm", "share_of_atoms": 0.125, "formation_energy_eV_per_atom": -0.87, "structure_is_from": "the Materials Project"}], "energy_above_that_mixture_meV_per_atom": -31}, "notes_on_the_results": {"notes": ["With a gap as narrow as this crystal's, r²SCAN can put the wrong valley lowest, as it does in Ge.", "The formation energy is relative to bcc Li, fcc Sr (ferromagnetic in r²SCAN, unlike the real metal; the moments lower that metal by about 8 meV per Sr atom), hcp Sc (ferromagnetic in r²SCAN, unlike the real metal; the moments lower that metal by about 40 meV per Sc atom) and diamond Si.", "The relaxed crystal is itself among the listed phases, one built by analogy with a form of LiSr₂AlSi₂.", "No moments survive from a start with parallel spins.", "The band gap is indirect, from a point near k = (0.48, 0, 0) to Γ. The least direct gap lies at a point near k = (0.58, 0, 0). Here k is in the reciprocal axes of the conventional cell."]}, "run_times": {"relaxation_and_ground_state": ["The learned potential PET-MAD, first guess at the structure, which DFT may not use (12 atoms): 10 s on 4 vCPUs (Intel Xeon).", "r²SCAN single point, 2 runs (12 atoms): 15 s (128 k-points) and 16 s (32 k-points, spin-polarised) on 4 vCPUs (Intel Xeon).", "r²SCAN relaxation (12 atoms, 72 k-points, 5 steps): 7 s on 16 vCPUs (Intel Xeon).", "r²SCAN single point with band energies (12 atoms, 75 k-points, bands at 97 k-points): 11 s on 16 vCPUs (Intel Xeon).", "r²SCAN single point with band energies (12 atoms, 75 k-points, bands at 39 k-points): 54 s on 4 vCPUs (Intel Xeon).", "Together these used 11 vCPU-minutes."]}}